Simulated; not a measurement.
{"formula": "Ag2PdGaF6", "space_group": "P-1", "property": "a calculation that gave no result", "of": {"calculation": "magnetocrystalline anisotropy", "settings": {"functional": "r2SCAN", "self-consistent": false}}, "method": {"name": "magnetocrystalline anisotropy, for the crystal as relaxed in r²SCAN", "program": "dft"}, "notes": ["The remaining notes are on the crystal's structure and ground state.", "r²SCAN can choose the wrong magnetic order, or give one to a crystal that really has none."], "caution": "The crystal's structure or ground state is in some doubt; see the notes after the results.", "structure": {"cell": {"a": 5.138, "b": 5.361, "c": 5.545, "alpha": 64.87, "beta": 74.03, "gamma": 88.67}, "sites": [["Ag", "2i", 0.1949, 0.8107, 0.4803], ["Pd", "1a", 0, 0, 0], ["Ga", "1e", 0.5, 0.5, 0], ["F", "2i", 0.2326, 0.3816, 0.8838], ["F", "2i", 0.2489, 0.4284, 0.3418], ["F", "2i", 0.4019, 0.8714, 0.8316]], "relaxed_in": "r²SCAN", "starting_structure": "a calculated one from the Alexandria database"}, "ground_state": {"method": "r²SCAN", "program": "dft", "energy_above_hull_meV_per_atom": 59, "magnetic_order": "antiferromagnetic"}, "notes_on_the_results": {"notes": ["The anisotropy is not settled, since second variation couldn't be solved, and self-consistent runs alone aren't made for an order of so low a symmetry. The finest k-mesh has 40 points, with a smearing of 0.05 eV.", "The remaining notes are on the crystal's structure and ground state.", "Without a U, the gap in r²SCAN of a compound with moments on an open d shell can be several times too narrow."]}, "run_times": {"this_calculation": ["r²SCAN single point with force-theorem magnetic anisotropy, stopped by an error (20 atoms, 40 k-points, spin-polarised): 45 s on 16 vCPUs (AMD EPYC).", "r²SCAN single point (20 atoms, 40 k-points, spin-polarised): 25 s on 16 vCPUs (AMD EPYC).", "pymatgen, Ewald sums of magnetic dipoles: 1 s on 4 vCPUs (AMD EPYC).", "Together these used 19 vCPU-minutes."]}}